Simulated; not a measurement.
{"formula": "C11H11N3O", "space_group": "P2_1", "property": "effective masses", "method": {"name": "r²SCAN+rVV10 without spin–orbit coupling or phonons, as the bare bands' conductivity masses, averaged over each edge's carriers at 300 K", "program": "The DFT code and BoltzTraP2 26.3.1"}, "notes": ["A carrier's mass is the harmonic mean over directions.", "The distance to the next band is the least at one k-point, among the states within 0.1 eV of the edge.", "A density-of-states mass gives the effective density of states at 300 K, and can lie under the conductivity mass where a band isn't parabolic.", "Values are capped at 50 mₑ. A heavier mass is only rough, and the interpolation's noise can make it far too light.", "Coordinates of k are in the reciprocal axes of the conventional cell.", "The remaining notes are on the crystal's structure and ground state.", "In a crystal of molecules, the gap in r²SCAN+rVV10 was typically 35 to 45% narrower than by G₀W₀ in our tests."], "values": {"electron_mass_mₑ": 14, "electron_masses_by_direction_mₑ": {"along b": 7.7, "at 19° from [101]": 13, "at 22° from [10−1]": "over 50"}, "electron_density_of_states_mass_mₑ": 9.7, "effective_density_of_conduction_states_at_300_K_per_cm3": 7.6e+20, "conduction_bottom_at": "zone-boundary point k = (0.5, 0, −0.5)", "distance_to_the_next_conduction_band_eV": 0.0, "hole_mass_mₑ": 21, "hole_masses_by_direction_mₑ": {"along b": 11, "at 19° from [101]": 24, "at 16° from [10−1]": "over 50"}, "hole_density_of_states_mass_mₑ": 13, "effective_density_of_valence_states_at_300_K_per_cm3": 1.2e+21, "valence_top_at": "near k = (0.3, 0, −0.37)", "distance_to_the_next_valence_band_eV": 0.0}, "structure": {"cell": {"a": 7.883, "b": 7.318, "c": 8.233, "beta": 94.74}, "sites": [["C", "2a", 0.0299, 0, 0.1927], ["C", "2a", 0.0615, 0.8327, 0.7661], ["C", "2a", 0.091, 0.3788, 0.3416], ["C", "2a", 0.0948, 0.653, 0.833], ["C", "2a", 0.1532, 0.2639, 0.4689], ["C", "2a", 0.1707, 0.5487, 0.3277], ["C", "2a", 0.2428, 0.6267, 0.9284], ["C", "2a", 0.2887, 0.3158, 0.5761], ["C", "2a", 0.3068, 0.6023, 0.4339], ["C", "2a", 0.3606, 0.7722, 0.9621], ["C", "2a", 0.3689, 0.4853, 0.5606], ["H", "2a", -0.0018, 0.3946, 0.8991], ["H", "2a", 0.0225, 0.9364, 0.3119], ["H", "2a", 0.092, 0.1347, 0.4901], ["H", "2a", 0.1602, 0.0482, 0.1872], ["H", "2a", 0.1221, 0.6408, 0.2321], ["H", "2a", 0.2754, 0.4946, 0.9817], ["H", "2a", 0.3317, 0.2262, 0.6756], ["H", "2a", 0.3876, 0.0493, 0.9169], ["H", "2a", 0.3635, 0.7359, 0.4207], ["H", "2a", 0.4494, 0.159, 0.3351], ["H", "2a", 0.4839, -0.0369, 0.2259], ["O", "2a", 0.5003, 0.7617, 0.0469], ["N", "2a", 0.1673, 0.9693, 0.8007], ["N", "2a", 0.3093, 0.9366, 0.8957], ["N", "2a", 0.5065, 0.5298, 0.6659]], "relaxed_in": "r²SCAN+rVV10", "starting_structure": "a measured one from the Crystallography Open Database"}, "ground_state": {"method": "r²SCAN+rVV10", "program": "dft", "energy_above_hull_meV_per_atom": 193, "magnetic_order": "none"}, "notes_on_the_results": {"notes": ["The conduction band comes within 0.02 eV of its bottom at a point near k = (0.3, 0, −0.37) too.", "Electrons, whose edge lies at the zone-boundary point k = (0.5, 0, −0.5): 7.65 mₑ along b, 12.9 at 19° from [101] and 71 at 22° from [10−1], with a harmonic mean of 13.5. Their band comes within 0.02 eV of that edge at a point near k = (0.3, 0, −0.37), where the gap counts as direct. Their density-of-states mass, with all bands and valleys, is 9.70 mₑ. At the edge's own wavevector, the next band lies 0.20 eV higher. Among the states within 0.1 eV of the edge, that vertical distance falls to zero.", "Holes, whose edge lies at a point near k = (0.3, 0, −0.37): 10.8 mₑ along b, 23.9 at 19° from [101] and 100 at 16° from [10−1], with a harmonic mean of 20.8. Their density-of-states mass, with all bands and valleys, is 13.1 mₑ. At the edge's own wavevector, the next band lies 0.16 eV lower. Among the states within 0.1 eV of the edge, that vertical distance falls to zero.", "The remaining notes are on the crystal's structure and ground state.", "Its volume ends 7% smaller and its cell's c ends 8% shorter than in the measured structure from which it began. The calculation leaves out thermal and zero-point expansion."], "on_the_method": {"known_error": "We have no test on crystals of molecules or on bands as narrow as its electrons' and holes', whose masses depend strongly on the functional, and whose real carriers often hop as small polarons."}}, "run_times": {"this_property": ["r²SCAN+rVV10 single point with band energies, 6 runs (52 atoms, 24 k-points): from 6 s (bands at 1 k-point) to 83 s (bands at 320 k-points) on 16 vCPUs (AMD EPYC), summing to 4.1 min.", "BoltzTraP2, band interpolation and Boltzmann transport (52 atoms, 4 bands, 301 irreducible k-points): 3 s on 4 vCPUs (Intel Xeon).", "Together these used 66 vCPU-minutes."]}}